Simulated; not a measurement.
{"what": "Modifying a surface, as before an etch: O replaced by 2 F, on fluorinated anatase TiO₂(101), with 5.2 terminal F and 5.2 bridging F per nm²", "coverage": "3 exchanges in the cell, which is 2.6 per nm², or 1/2 for each (1×1) cell of the unreconstructed face", "series": "The coverage changes, through 1, 2, 3, 4 and 6 in the cell.", "method": "Plane-wave PAW DFT in our DFT code, with a smooth cutoff centred on 570 eV, a Γ-centred 2×2 mesh, a dipole correction, and Gaussian smearing of 0.02 eV, extrapolated to zero. Slabs and gases were relaxed in r²SCAN+rVV10. RPBE, rev-vdW-DF2 and HSE06 are single points on the r²SCAN+rVV10 structures and lattice, and of those only rev-vdW-DF2 has dispersion. The cell keeps the untreated lattice, so a modified layer can be strained. Energies have no zero-point, thermal or spin–orbit terms, and none is a barrier. Each slab's energy had a search for lower electronic states, spin-polarised ones included (a lighter one in HSE06). Each gas is the lowest of a few shapes, in each functional's own lowest spin, which needn't be the measured ground state.", "starting_surface": "Ti₄₈F₂₄O₈₄, over 116.0 Å². The slab was cut from the bulk crystal, with 4 corrugated layers, of which the lowest is held. Some of the top layer's O were each exchanged for two F, at places that were sought with the learned potential PET-MAD and ranked in r²SCAN+rVV10. Its back has the same ending, which is held too.", "search": "Basin hopping with short anneals, on the learned potentials PET-MAD-XS and PET-MAD-S (1.6), which have no spin, tried 7,149 structures, with the added atoms on the surface, in its bonds and beneath it. From the lowest, 400 more were tried on another learned potential. The lowest structures from other starting surfaces were also tried here, first on a learned potential. The structure shown was missed by this coverage's own search, and taken from a slab with the same free atoms, which had been reached from another starting surface. The surface's own atoms could move, but none was added or lost beyond the exchange, which fixes only the net composition. A structure didn't count if a molecule had come off, if two like added atoms had bonded, if one lay among the held atoms, or if it stood over 6 Å above the starting top. DFT calculated 21 of them and relaxed 21, with PET-MAD-S choosing the optimiser's steps. The lowest in this cell needn't be the real surface's form, nor one that it can reach.", "known_errors": "This surface's values haven't been checked against measurements. On elemental metals, r²SCAN+rVV10 overbound 14 measured adatoms by a mean 12% of their bonds (0.41 eV), and RPBE erred by 5%. Against nine measured enthalpies of reactions among main-group gases, the bare electronic energies were off by a mean 2% (0.16 eV) in r²SCAN+rVV10, 8% in RPBE, 5% in rev-vdW-DF2 and 2% in HSE06. Against four of tungsten's fluorides, which also lack spin–orbit coupling, r²SCAN+rVV10 overbound by a mean 7% (0.9 eV). Removal energies haven't been checked against measurements, and aren't etch rates. They can jump by several eV between coverages, with how well the hole heals. Of about 1,600 whose remaining atoms another calculation also reached, a fifth were over 10% lower with the rest in its lowest known form. RPBE's removal energies can be far below the others'. In one test each on Si, TiN and HfO₂, relaxing the slabs in RPBE at its own volume raised them by 1, 5 and 19% (up to 0.65 eV), which closed under a fifth of that difference. A second search, twice as hard and from another seed, ended over 0.05 eV a cell above or below the first in 3 of 78 plain overlayers, and in 33 of 76 rebuilt layers. Those 33 differed by a median 3% of the mean reaction energy (0.04 eV), and four by over 10%. On the same structures and one k-point, VASP differed from our DFT code by a mean 0.7% in both 173 reaction energies (0.01 eV) and 100 removal energies (0.03 eV). Lower structures can still have been missed. A rebuilt layer's shift of levels depends on the structure that its search ended in, which all the methods share. In 76 such layers a second search moved it by a mean 22% (0.24 eV) in r²SCAN+rVV10, and by up to 2 eV, with a change of sign. It moved 78 plain overlayers' shifts by a mean 4%, and seven of those by 0.05 to 0.5 eV.", "lowest_structure_in_r²SCAN+rVV10": "Back bonds broken in the cell, besides those of the atoms that were exchanged: 4 (1 of them to the starting surface's bridging OH, NHₓ or F). Added atoms that lie beneath a neighbour: 3. Atoms other than H, N, O, S and halogens that lie over 1.2 Å from the starting places that they best match: 1 Ti (up to 3.5 Å; 1 lifted by over 1.5 Å, and at most 3.5). New bonds among the surface's own atoms: 1 Ti–O and 1 Ti–F.", "reaction_energies_eV (negative is downhill)": [{"reaction": "O(surface) + 2 HF(g) → 2 F(surface) + H₂O(g)", "mean_from_the_starting_surface": {"r²SCAN+rVV10": -0.79, "RPBE": -0.72, "rev-vdW-DF2": -0.68, "HSE06": -0.63}, "methods_on_its_sign": "they agree", "mean_from_2_to_3_in_the_cell": {"r²SCAN+rVV10": -0.9, "RPBE": -0.74, "rev-vdW-DF2": -0.77, "HSE06": -0.63}}, {"reaction": "O(surface) + F₂(g) → 2 F(surface) + 1/2 O₂(g)", "mean_from_the_starting_surface": {"r²SCAN+rVV10": -3.93, "RPBE": -3.75, "rev-vdW-DF2": -3.68, "HSE06": -3.83}, "methods_on_its_sign": "they agree"}], "taking_off_an_atom": {"about": "The energy to take one atom of the surface into the gas, alone or with ligands from within 5 Å. PET-MAD-S ranked up to 12 unlike atoms that have enough within that reach, mostly with only their own and the nearest others, and DFT relaxed what the easiest of those left behind. That had no further search, so each value is an upper bound on its reaction's energy in this cell. A lone atom was taken from a modified site. Bonds and moves are net changes, since a like atom can drop into the hole. Only these products were tried.", "from_this_surface": [{"leaves_as": "TiF₄(g)", "its_unpaired_electrons_in_r²SCAN+rVV10": 0, "energy_eV": {"r²SCAN+rVV10": 1.58, "RPBE": 0.02, "rev-vdW-DF2": 1.08, "HSE06": 0.79}, "methods_on_the_sign": "too near zero to tell", "bonds_cut": {"Ti–F": 3}, "its_ligands": "It had 4 of its 4 ligands already.", "atoms_tried": 8, "largest_move_of_the_rest_Å": 0.68}]}, "the_modified_layer": {"about": "All in r²SCAN+rVV10, as means over each group. For the surface's own atoms, two numbers are the values before and after the modification. Bonds are judged by distance. A back bond joins two of the starting surface's atoms, other than H and terminal groups, and counts as broken once it's 25% longer or another atom has gone into it. ICOHP (more negative for a stronger covalent bond, and not a bond energy) and the bond order ICOBI come from our DFT code's own, still provisional projection, and compare only between bonds of the same elements. Bader's charges are left out where their basins are in doubt. Löwdin's depend on the projection, and show only trends. The starting surface already has atoms like the added ones, so which count as added, here and in the structure, goes only by matching their places, and differs from the net change. That also counts any contact that has only slipped across our limit for a bond, with hardly a move.", "added_atoms": [{"atoms": "3 F, bonded to 2 Ti, with at least one of those over 0.6 Å above it", "height_over_those_Å": -0.28, "Bader_charge_e": -0.71, "Löwdin_charge_e": -0.47, "F–Ti": {"length_Å": 1.989, "range_Å": [1.88, 2.15], "ICOHP_eV": -3.26, "ICOBI": 0.39}}, {"atoms": "3 F, bonded to 1 Ti", "height_over_those_Å": 0.71, "Bader_charge_e": -0.57, "Löwdin_charge_e": -0.36, "F–Ti": {"length_Å": 1.744, "ICOHP_eV": -6.43, "ICOBI": 0.98}}], "net_change_in_the_count_of_F_atoms, by_their_bonds_to_atoms_other_than_H": {"F with 1": 1, "F with 2": 5}, "lowest_and_highest_added_atom_over_the_starting_top_Å": [-3.51, 2.04], "mean_distance_to_the_nearest_like_added_atom_Å": {"F": 3.02}, "the_surface's_atoms": [{"atoms": "6 Ti, bonded to 1 F of the added atoms", "rise_Å": -0.04, "Bader_charge_e": [2.4, 2.41], "change_of_Löwdin_charge_e": 0.02, "back_bonds_an_atom": {"before": 5.5, "kept": 4.3, "broken": 0.2, "lost_in_the_exchange": 1.0, "new": {"F": 0.2}}, "kept_back_bonds": {"to": "F, O", "length_Å": [1.962, 1.928], "ICOHP_eV": [-3.94, -4.42], "ICOBI": [0.563, 0.658]}}, {"atoms": "1 lifted Ti, bonded to 3 F of the added atoms", "rise_Å": 3.45, "Bader_charge_e": [2.38, 2.48], "change_of_Löwdin_charge_e": 0.2, "back_bonds_an_atom": {"before": 6.0, "kept": 1.0, "broken": 2.0, "lost_in_the_exchange": 3.0}, "kept_back_bonds": {"to": "F", "length_Å": [1.977, 2.17], "ICOHP_eV": [-3.33, -1.93], "ICOBI": [0.405, 0.208]}}], "broken_back_bonds_in_the_cell": 4}, "levels_eV": {"about": "The edges are the highest filled and lowest empty levels on the mesh, from the vacuum over the top face. The whole slab's are often states of its untreated back, so the upper half's take only levels with a third or more of their weight above about the starting slab's middle, and can jump by 1 eV or more as a level crosses that share. They are a thin slab's, which may be surface states, and aren't the bulk's ionisation energy or electron affinity.", "edges": {"r²SCAN+rVV10": {"before": {"whole_slab": [-9.61, -6.77], "upper_half": [-9.61, -6.77]}, "after": {"whole_slab": [-9.56, -6.73], "upper_half": [-9.56, -6.73]}}, "HSE06": {"before": {"whole_slab": [-10.49, -6.5], "upper_half": [-10.49, -6.5]}, "after": {"whole_slab": [-10.43, -6.46], "upper_half": [-10.43, -6.46]}}}, "rise_of_the_vacuum_level_over_the_held_atoms'_potential": {"r²SCAN+rVV10": -0.06, "RPBE": -0.06, "rev-vdW-DF2": -0.06, "HSE06": -0.08}}, "other_structures": {"others_that_r²SCAN+rVV10_relaxed_to_within_0.01_to_0.2_eV_a_cell": 0, "some_with_other_sites_or_bonds (which needn't be the next lowest)": [{"r²SCAN+rVV10_energy_above_this_one_eV_a_cell": 0.35, "added_atoms": "3 F bonded to 1 Ti; 2 F bonded to 2 Ti; 1 F bonded to 2 Ti, with at least one of those over 0.6 Å above it. Broken bonds of the surface's own: 3. New ones: 1."}, {"r²SCAN+rVV10_energy_above_this_one_eV_a_cell": 0.41, "added_atoms": "3 F bonded to 2 Ti; 2 F bonded to 1 Ti; 1 F bonded to 2 Ti, with at least one of those over 0.6 Å above it. Broken bonds of the surface's own: 2."}, {"r²SCAN+rVV10_energy_above_this_one_eV_a_cell": 1.65, "added_atoms": "6 F bonded to 2 Ti. Broken bonds of the surface's own: 0."}]}, "structure": {"about": "Relaxed in r²SCAN+rVV10, in Cartesian Å, and without its 84 deepest atoms.", "cell": [[11.325, 0.0, 0.0], [0.0, 10.247, 0.0], [0.0, 0.0, 35.0]], "added": ["F 3.81 0.02 19.06", "F 2.47 8.11 18.17", "F 5.19 8.18 18.06", "F 1.82 9.51 14.33", "F 5.71 9.56 14.31", "F 3.76 6.93 13.51"], "others": ["Ti 3.79 9.17 17.72", "F 9.38 0.63 17.06", "F 3.80 5.65 17.06", "F 7.55 5.77 17.05", "F 11.28 5.75 17.03", "F 2.45 0.13 16.73", "F 5.14 0.22 16.72", "F 5.69 2.82 15.95", "F 9.45 2.95 15.94", "O 1.84 2.83 15.92", "F 0.06 8.08 15.90", "F 7.44 8.09 15.89", "F 3.77 8.02 15.87", "Ti 3.76 6.19 15.41", "Ti 9.49 1.07 15.38", "Ti 7.54 6.16 15.35", "Ti 0.00 6.16 15.34", "Ti 1.87 1.21 15.25", "O 0.01 0.71 15.18", "Ti 5.72 1.10 15.15", "O 7.51 0.72 15.15", "O 1.89 5.84 15.10", "O 9.42 5.89 15.05", "O 5.64 5.86 15.05", "F 3.78 1.06 14.79", "O 3.78 4.31 14.57", "O 7.54 4.37 14.55", "O 9.44 9.53 14.51", "O 11.31 4.39 14.51", "Ti 1.89 3.96 14.40", "Ti 9.42 4.05 14.27", "Ti 5.63 4.07 14.25", "Ti 11.31 9.13 14.23", "Ti 7.62 9.12 14.22", "O 9.43 2.18 13.65", "O 11.30 7.32 13.62", "O 7.57 7.33 13.61", "O 5.74 2.18 13.60", "O 1.80 2.13 13.58", "O 5.63 4.36 12.45", "O 9.41 4.35 12.45", "O 1.91 4.31 12.45", "O 7.58 9.49 12.43", "O 11.27 9.48 12.43", "O 3.77 9.42 12.36", "Ti 3.76 7.74 11.76", "Ti 9.43 2.46 11.75", "Ti 0.00 7.58 11.71", "Ti 1.89 2.50 11.71", "Ti 7.54 7.58 11.71", "Ti 5.65 2.47 11.67", "O 3.77 2.10 11.58", "O 1.89 7.24 11.58", "O 5.64 7.25 11.57", "O 7.55 2.13 11.54", "O 11.31 2.12 11.53", "O 9.43 7.25 11.53", "O 11.32 5.77 10.99", "O 7.54 5.78 10.98", "O 9.43 0.65 10.96", "O 5.66 0.66 10.96", "O 1.87 0.64 10.95", "O 3.77 5.74 10.91", "Ti 3.75 0.23 10.86", "Ti 1.92 5.40 10.84", "Ti 5.60 5.45 10.78", "Ti 9.43 5.42 10.78", "Ti 0.00 0.30 10.76", "Ti 7.55 0.30 10.76"]}, "run_times": ["r²SCAN+rVV10 relaxation of the starting surface in our DFT code, with other functionals' single points (156 atoms): 939 s on 16 vCPUs (AMD EPYC).", "r²SCAN+rVV10 relaxations of a gas in our DFT code, with other functionals' single points, 5 runs (2 to 5 atoms): 143 to 1,851 s each on 8 vCPUs (AMD EPYC).", "relaxations with the treatment undone, on the learned potential PET-MAD-S (1.6): 169 s on 16 vCPUs (Intel Xeon).", "HSE06 single points in our DFT code, from r²SCAN+rVV10's states, 2 runs (156 to 159 atoms): 67 to 108 s each on one H100.", "basin hopping on the learned potentials PET-MAD-XS and PET-MAD-S (1.6), 2 runs (159 atoms): 3,116 to 3,630 s each on 16 vCPUs (Intel Xeon).", "random changes to structures, with no calculation, 2 runs: 9 to 16 s each on 4 vCPUs (AMD EPYC, Intel Xeon).", "relaxations with a learned potential, and not DFT, 3 runs (159 atoms): 4 to 51 s each on one shared H100.", "r²SCAN+rVV10 relaxations of a coverage's candidates in our DFT code, with other functionals' single points, 2 runs (159 atoms): 1,538 to 11,327 s each on 16 vCPUs (AMD EPYC, Intel Xeon).", "r²SCAN+rVV10 relaxations of the surfaces that products leave behind, in our DFT code, with other functionals' single points (154 atoms): 1,047 s on 16 vCPUs (AMD EPYC)."]}